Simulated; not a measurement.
{"formula": "SrZrV2O8", "space_group": "P-3m1", "property": "Seebeck coefficient against doping and temperature", "of": {"carriers": "electrons"}, "method": {"name": "Boltzmann equation at a constant relaxation time, on HSE06's bands with spin–orbit coupling, as our own script fitted them to its levels and r²SCAN's", "program": "The DFT code and BoltzTraP2 26.3.1", "known_error": "In our only tests with gaps over 1 eV in r²SCAN, on three oxides and TiCoSb, whose gaps reach 2.2 eV, it fell short of all 14 measured coefficients, typically by a third."}, "notes": ["BoltzTraP2 interpolated the bands from 70 k-points that symmetry leaves distinct, and misses further points near the edges by about 1 meV.", "Each mass is that of one parabolic band with as many electrons and the same conductivity or Seebeck coefficient.", "The values without an axis are for grains of all orientations side by side.", "While one sign of carrier conducts, the coefficient depends on how the relaxation time changes with energy, and not on its length. The second set of values has scattering in proportion to the density of states, which in doped crystals missed measurements by more, nearly always falling short, and sometimes had the wrong sign.", "Doping only moves the Fermi level in the static crystal's bands, which is crude at 10²¹ per cm³. Phonon drag and polarons are left out, and whether the crystal can be so doped or so heated isn't calculated.", "The remaining notes are on the crystal's structure and ground state.", "In our tests on thirteen oxides of pentavalent V, the gap in r²SCAN was from 13% narrower than the measured one to 30% wider, and more often wider."], "caution": "Some of these results are doubtful; see the notes after them.", "structure": {"cell": {"a": 5.61, "c": 6.902}, "sites": [["Sr", "1a", 0, 0, 0], ["Zr", "1b", 0, 0, 0.5], ["V", "2d", "1/3", "2/3", 0.2285], ["O", "2d", "1/3", "2/3", 0.9921], ["O", "6i", 0.1637, 0.8363, 0.3062]], "relaxed_in": "r²SCAN", "starting_structure": "a calculated one from the Alexandria database"}, "values": {"net_doping_per_cm3": [1e+18, 1e+19, 1e+20, 1e+21], "seebeck_coefficient_microvolt_per_K": {"300 K": [-578, -382, -203, -74], "600 K": [-691, -493, -299, -129], "900 K": [-747, -549, -352, -168]}, "seebeck_coefficient_with_scattering_by_density_of_states_microvolt_per_K": {"300 K": [-484, -290, -122, -37], "600 K": [-604, -407, -218, -72], "900 K": [-671, -473, -278, -106]}, "seebeck_coefficient_by_axis_microvolt_per_K": {"a": {"300 K": [-582, -386, -207, -78], "600 K": [-697, -499, -305, -133], "900 K": [-752, -554, -357, -171]}, "c": {"300 K": [-554, -357, -173, -13], "600 K": [-633, -435, -239, -55], "900 K": [-680, -482, -285, -97]}}, "conductivity_over_relaxation_time_1e18_per_ohm_m_s": {"300 K": [0.021, 0.21, 2.0, 16], "600 K": [0.017, 0.17, 1.7, 15], "900 K": [0.015, 0.15, 1.4, 13]}, "conductivity_over_relaxation_time_by_axis_1e18_per_ohm_m_s": {"a": {"300 K": [0.027, 0.27, 2.6, 23], "600 K": [0.024, 0.24, 2.3, 21], "900 K": [0.02, 0.2, 2.0, 18]}, "c": {"300 K": [0.0081, 0.08, 0.73, 3.3], "600 K": [0.0049, 0.049, 0.46, 2.5], "900 K": [0.0031, 0.031, 0.29, 1.9]}}, "fermi_level_above_the_conduction_band_bottom_eV": {"300 K": [-0.1, -0.04, 0.03, 0.15], "600 K": [-0.27, -0.15, -0.03, 0.13], "900 K": [-0.48, -0.3, -0.12, 0.09]}, "conductivity_mass_in_electron_masses": {"300 K": [1.4, 1.4, 1.4, 1.7], "600 K": [1.6, 1.6, 1.6, 1.9], "900 K": [1.9, 1.9, 2.0, 2.2]}, "seebeck_mass_in_electron_masses": {"300 K": [1.9, 1.9, 2.1, 2.5], "600 K": [2.3, 2.3, 2.3, 2.5], "900 K": [2.4, 2.4, 2.4, 2.4]}, "highest_power_factor_over_relaxation_time_1e10_W_per_m_K2_s": {"300 K": 10, "600 K": 25, "900 K": 36}, "doping_at_that_power_factor_per_cm3": {"300 K": 4e+20, "600 K": 7e+20, "900 K": 1e+21}, "seebeck_coefficient_at_that_power_factor_microvolt_per_K": {"300 K": -116, "600 K": -152, "900 K": -168}, "gap_of_these_bands_eV": 4.54}, "ground_state": {"method": "r²SCAN", "program": "dft", "energy_above_hull_meV_per_atom": 18, "magnetic_order": "none"}, "notes_on_the_results": {"notes": ["The bands are r²SCAN's, corrected by a fit to HSE06's own levels at 51 k-points. Near the edges the fit misses a point that is left out of it by about 1 meV, on average.", "The bands have a gap of 4.54 eV, against a gap of 3.42 eV in r²SCAN with spin–orbit coupling.", "Within 0.3 eV of their bottom, the conduction bands have minima at Γ (one valley) and at Γ (one valley, 0.04 eV higher).", "The highest power factor is sought among the dopings of 10¹⁷ to 10²¹ per cm³ that give the coefficient the carriers' own sign, and leave the Fermi level within 0.5 eV of the gap. At 900 K it is still rising at one of those limits."]}, "run_times": {"this_property": ["r²SCAN+SOC single point with band energies, 3 runs (12 atoms, 4×4×4 k-mesh): from 11 s (bands at 52 k-points) to 20 s (bands at 38 k-points) on 16 vCPUs (Intel Xeon), summing to 43 s.", "Gaussian-process model of a hybrid's correction to the bands, 3 runs: 1 to 2 s each on 4 vCPUs (Intel Xeon), summing to 5 s.", "HSE06+SOC single point with band energies, 2 runs (12 atoms, 18 k-points, light settings): 2.4 min (bands at 25 k-points) and 4.0 min (bands at 20 k-points) on 16 vCPUs (Intel Xeon).", "BoltzTraP2, band interpolation and Boltzmann transport (12 atoms, 11 bands, 70 irreducible k-points): 5 s on 4 vCPUs (Intel Xeon).", "BoltzTraP2, band interpolation and search for valleys (12 atoms, 11 bands, 70 irreducible k-points): 2 s on 4 vCPUs (Intel Xeon).", "Together these used 1.9 vCPU-hours."]}}